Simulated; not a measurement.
{"reaction": "[Mn(H₂O)₆]²⁺ + C₂H₈N₂ ⇌ [Mn(C₂H₈N₂)(H₂O)₄]²⁺ + 2 H₂O", "what": "Binding of C₂H₈N₂, to give Mn(II) with 1 × ethylenediamine, at a net charge of +2", "ligand": {"name": "ethylenediamine", "as_a_neutral_molecule": "C₂H₈N₂", "SMILES_without_its_movable_protons,_and_with_its_donors_numbered": "[NH2:1]CC[NH2:2]"}, "about": "An equilibrium in water at 25 °C and infinite dilution, of the sort that decides what wet etches, cleans and polishes dissolve and keep in solution. A complex here has one central atom, and is given in its lowest form found, with whatever number of bound waters that has. Ions and ligands are crossed to fill series, so many of these species would really precipitate, polymerise or react further, or form too slowly to be seen, and none of that is considered.", "series": ["Binding of C₂H₈N₂, to give M(II) with 1 × ethylenediamine, at a net charge of +2", "Binding of L, with a charge of 0, to give Mn(II) with 1 × L, at a net charge of +2", "Binding of C₂H₈N₂, to give Mn(II) with n × ethylenediamine, at a net charge of +2"], "method": {"solvent": "There are two models of the water, both inside a continuum. The fuller one gives each solute 12 explicit outer waters, beyond any that are bound to its centre. The other has no outer waters. The continuum has no hydrogen bonds, and hydrates small or highly charged ions too weakly, so without outer waters a reaction that neutralises charge is often too favourable by many powers of ten.", "structures": "The learned potential OrbMol-v2, with a cheap continuum and corrections from DFT, searched the number of bound waters, the donors, the protons' places, the shape and the conformation. The lowest forms were then relaxed in B3LYP-D4 by PySCF, in C-PCM water with SMD's radii, with def2-SVP on H to F, def2-TZVP on heavier atoms (less the main groups' f functions), and diffuse functions on N, chalcogens and halogens. They were ranked by their free energy in ωB97M-V, the main method, less 8 kJ/mol for each bound water, which is our estimate of its gain from outer waters. The lowest was given outer waters, as were any close second and any likely form with one or two more bound waters, which may last only among outer ones. The lowest of those was then taken, by that method and the potential's vibrations, or by DFT's own where those were in doubt. It's used in every method. The model with no outer waters uses the form from which that cluster was begun, which needn't be its own lowest. Except under its clusters, a species is described below as it is with no outer waters.", "outer_waters": "The learned potential searched about 250 arrangements of the outer waters on that form, and B3LYP-D4 relaxed the whole of the likeliest cluster in which the solute keeps its protons and ligands. Its vibrations are from one-sided differences of DFT's forces, less the potential's estimate of their anharmonic error. A solute X has the chemical potential of X(H₂O)₁₂, less that of (H₂O)₁₂ at a twelfth of the liquid's concentration. One minimum so stands for the liquid's many arrangements. Bound waters may come off as it relaxes, which leaves more than 12 outer ones, and those further ones are subtracted at water's own chemical potential. The solute's conformation isn't searched again among the waters, so it may keep an inner hydrogen bond that they would really open. A free ligand, or an ion with only water's ligands, usually has the mean of two or three independent searches. Any CCSD(T) value with outer waters is ωB97M-V's, plus what CCSD(T) changes in the reaction without them, in which each proton is for this counted as H₃O⁺ less H₂O. There is none if a species has another form among the waters.", "free_energies": "All methods share the terms for nuclear motion: a rigid rotor with B3LYP-D4's unscaled harmonic vibrations, from differences of its forces, with Grimme's free-rotor entropy for modes under about 100 cm⁻¹. Small imaginary wavenumbers, which waters' nearly free turns often give, count as real. The terms include the spin's multiplicity and the symmetry number, which for a complex and its clusters is that of its donors on the nearest ideal polyhedron, halved if it's chiral and its ligand isn't. A linear complex has the whole molecule's, if that is larger. Other forms, conformers and orbital degeneracy aren't counted. Solutes are at 1 mol/L, and water is the pure liquid.", "energies": "Final energies are single points by PySCF, in the def2-TZVPD basis with density fitting, in SMD's continuum of water at 25 °C, with SMD18's radii for Br and I and at least 2 Å for each metal. Elements past Kr have def2's scalar-relativistic core potentials, and there is no other relativity, no spin–orbit coupling and no counterpoise correction. The second continuum is C-PCM, with 1.2 times the van der Waals radii (1.32 Å for H, and at least 2.4 Å for metals) and no surface tensions. The values in a vacuum are on the same structures. There most ions with two or more negative charges don't bind their last electrons, which only the basis holds in. Open shells are unrestricted. Several fillings of the centre's open shell were tried where its levels lie close.", "water": "With outer waters, a water molecule's chemical potential is the step from (H₂O)₁₂ to (H₂O)₁₃, by the means of about 16 searches of each. Without them, it's that of one molecule in the continuum, at 55.34 mol/L.", "properties": "Charges, spins and Wiberg's bond orders are of ωB97M-V's orbitals in SMD, in intrinsic atomic orbitals that are built on the free atoms' Hartree–Fock orbitals. The frontier levels are that calculation's too, where the lowest empty one is often a diffuse state, and the dipole is about the centre of mass.", "tests": "Of 464 species that were searched again with twice the starts, 13 came out over 14 kJ/mol lower with outer waters, which is 2.5 powers of ten in a constant, and 13 as much higher. The largest fall was 25 kJ/mol. Of 925 searches of outer waters on ions that had several, 1 ended over 25 kJ/mol above their middle one, or the lower of two. Such a stray is left out, but wouldn't be noticed in a complex with a ligand, which nearly always has only one. In 189 reactions with no outer waters, ωB97M-V/def2-QZVPPD was 2.9 kJ/mol from the main method on average (4.2% of their free energies' mean size). In 189 reactions with no outer waters, ωB97M-V by Psi4 was 0.9 kJ/mol from the main method on average (1.3% of their free energies' mean size).", "runs": "The runs below include those on rival forms, whose warnings needn't apply to the forms that are used."}, "doubts": ["Some of these results are doubtful; see the notes after them."], "results": [{"model": "with 12 outer waters", "equation": "[Mn(H₂O)₆]²⁺ + C₂H₈N₂ ⇌ [Mn(C₂H₈N₂)(H₂O)₄]²⁺ + 2 H₂O", "known_error": "Against 553 binding constants that were measured, or follow from measured constants, ωB97M-V's values with 12 outer waters were 2.5 powers of ten off on average (50% of their mean size), with a mean error of +1.8. The other methods' average misses were: PBE0-D3(BJ) 3.3, r²SCAN-D4 2.9, CCSD(T) 2.5 (on 131). Between like-charged cases that differ only in the ion or the ligand, the 2741 changes were off by 67% of their measured mean size, and 92% of the 1754 of a power of ten or more had the right sign. Within one oxidation state, the 2708 changes were off by 67% of their measured mean size, and 92% of the 1736 of a power of ten or more had the right sign. The check of ωB97M-V, whose marks were 2 powers of ten, 50% and 85%, was missed. For the 172 with a ligand that we class, like this one, as binding by two donors, the mean error was +2.3, with a standard deviation of 1.8. For the 78 with this case's charges, the mean error was +2.4, with a standard deviation of 1.8. For the 22 with this ion, the mean error was +1.9, with a standard deviation of 3.3. For the 21 with this ligand, the mean error was +2.8, with a standard deviation of 1.6.", "scatter": "Independent searches of one solute's outer waters scatter by about 6 kJ/mol, which here is a standard deviation of about 1.4 in the value.", "log₁₀ K of binding": {"ωB97M-V": 6.8, "PBE0-D3(BJ)": 7.6, "r²SCAN-D4": 6.1}, "agreement": "The 3 methods agree in sign, and span 1.5, or 22% of ωB97M-V's value. They share the structures and the model of the water, whose errors aren't in that spread."}, {"model": "with no outer waters", "equation": "[Mn(H₂O)₆]²⁺ + C₂H₈N₂ ⇌ [Mn(C₂H₈N₂)(H₂O)₄]²⁺ + 2 H₂O", "known_error": "Against 553 binding constants that were measured, or follow from measured constants, ωB97M-V's values with no outer waters were 9.3 powers of ten off on average (185% of their mean size), with a mean error of +9.3. The other methods' average misses were: PBE0-D3(BJ) 10.0, r²SCAN-D4 10.1, LC-ωPBE-D3(BJ) 10.4, CCSD(T) 9.1 (on 188). Between like-charged cases that differ only in the ion or the ligand, the 2741 changes were off by 121% of their measured mean size, and 93% of the 1754 of a power of ten or more had the right sign. Within one oxidation state, the 2708 changes were off by 120% of their measured mean size, and 93% of the 1736 of a power of ten or more had the right sign. The check of ωB97M-V, whose marks were 2 powers of ten, 50% and 85%, was missed. For the 172 with a ligand that we class, like this one, as binding by two donors, the mean error was +9.8, with a standard deviation of 4.6. For the 78 with this case's charges, the mean error was +4.3, with a standard deviation of 3.5. For the 22 with this ion, the mean error was +7.7, with a standard deviation of 5.3. For the 21 with this ligand, the mean error was +5.5, with a standard deviation of 1.2.", "log₁₀ K of binding": {"ωB97M-V": 8.7, "PBE0-D3(BJ)": 9.7, "r²SCAN-D4": 8.5, "LC-ωPBE-D3(BJ)": 10.9}, "agreement": "The 4 methods agree in sign, and span 2.4, or 28% of ωB97M-V's value. They share the structures and the model of the water, whose errors aren't in that spread.", "in_another_continuum": {"ωB97M-V in C-PCM": 11.4}}], "free_energy's_parts_kJ_per_mol": {"ωB97M-V energy in a vacuum": -99.0, "ωB97M-V SMD solvation": 54.3, "B3LYP-D4 nuclear motion, with spin and symmetry": -4.9, "total with no outer waters": -49.6, "ωB97M-V change to the model with outer waters": 10.6, "total with 12 outer waters": -39.0}, "species": [{"species": "[Mn(H₂O)₆]²⁺", "spin": "sextet", "spins_tried": ["sextet"], "ωB97M-V_⟨S²⟩": 8.752, "coordination_number": 6, "shape": "octahedral", "bonds_to_the_centre": [{"donor": "H₂O", "B3LYP-D4_lengths_Å": [2.21, 2.212, 2.213, 2.213, 2.215, 2.215], "ωB97M-V_bond_orders": [0.15, 0.15, 0.15, 0.15, 0.15, 0.15]}], "ωB97M-V_charges_e": {"Mn": 1.48, "H₂O, on average": 0.09}, "ωB97M-V_spin_on_the_centre": 4.81, "most_positive_proton": {"on": "O", "ωB97M-V_charge_e": 0.435, "B3LYP-D4_bond_length_Å": 0.971}, "ωB97M-V_levels_eV": {"highest filled": -10.016, "lowest empty": 0.285}, "ωB97M-V_dipole_D": 3.4, "ωB97M-V_SMD_solvation_energy_kJ_per_mol": -900.8, "B3LYP-D4_zero_point_energy_kJ_per_mol": 376.2, "symmetry_number": 24, "searched": {"relaxations by the learned potential": 264, "constitutions ranked by DFT": 10, "forms that DFT began to relax": 6}, "other_forms": [{"form": "[Mn(H₂O)₇]²⁺", "spin": "sextet", "shape": "capped trigonal prismatic", "donors": {"H₂O": 7}, "free_energy_above_it_with_no_outer_waters_kJ_per_mol": {"ωB97M-V": 15.7, "PBE0-D3(BJ)": 20.6, "r²SCAN-D4": 13.2, "LC-ωPBE-D3(BJ)": 22.6}}, {"form": "[Mn(H₂O)₅]²⁺", "spin": "sextet", "shape": "trigonal bipyramidal", "donors": {"H₂O": 5}, "free_energy_above_it_with_no_outer_waters_kJ_per_mol": {"ωB97M-V": 18.7, "PBE0-D3(BJ)": 15.2, "r²SCAN-D4": 19.7, "LC-ωPBE-D3(BJ)": 13.6}}], "forms_compared_with_outer_waters": {"about": "Each is from its own search, and as DFT left it. Their free energies are by ωB97M-V and the learned potential's vibrations, and are unsure by about 10 kJ/mol. ", "forms": [{"form": "[Mn(H₂O)₆]²⁺", "spin": "sextet", "shape": "octahedral", "donors": {"H₂O": 6}, "free_energy_kJ_per_mol": 0}, {"form": "[Mn(H₂O)₇]²⁺", "spin": "sextet", "shape": "capped trigonal prismatic", "donors": {"H₂O": 7}, "free_energy_kJ_per_mol": 14}]}, "its_clusters_with_outer_waters": [{"hydrogen_bonds_given_to_the_outer_waters": 12, "hydrogen_bonds_taken_from_them": 3, "ωB97M-V_charge_on_them_e": 0.6, "B3LYP-D4_bonds_to_the_centre_Å": {"H₂O": [2.188, 2.193, 2.224, 2.242, 2.256, 2.274]}, "ωB97M-V_chemical_potential_less_that_with_no_outer_waters_kJ_per_mol": -12.7}, {"hydrogen_bonds_given_to_the_outer_waters": 12, "hydrogen_bonds_taken_from_them": 4, "ωB97M-V_charge_on_them_e": 0.56, "B3LYP-D4_bonds_to_the_centre_Å": {"H₂O": [2.191, 2.219, 2.229, 2.239, 2.254, 2.256]}, "ωB97M-V_chemical_potential_less_that_with_no_outer_waters_kJ_per_mol": -19.8}]}, {"species": "C₂H₈N₂", "spin": "singlet", "most_positive_proton": {"on": "N", "ωB97M-V_charge_e": 0.289, "B3LYP-D4_bond_length_Å": 1.022}, "ωB97M-V_most_negative_donor's_charge_e": -0.72, "ωB97M-V_levels_eV": {"highest filled": -8.885, "lowest empty": 1.43}, "ωB97M-V_dipole_D": 0.48, "ωB97M-V_SMD_solvation_energy_kJ_per_mol": -39.3, "B3LYP-D4_zero_point_energy_kJ_per_mol": 288.7, "symmetry_number": 2, "searched": {"relaxations by the learned potential": 132, "constitutions ranked by DFT": 1, "forms that DFT began to relax": 5}, "its_clusters_with_outer_waters": [{"hydrogen_bonds_given_to_the_outer_waters": 0, "hydrogen_bonds_taken_from_them": 2, "ωB97M-V_charge_on_them_e": -0.24, "ωB97M-V_chemical_potential_less_that_with_no_outer_waters_kJ_per_mol": 13.5}, {"hydrogen_bonds_given_to_the_outer_waters": 1, "hydrogen_bonds_taken_from_them": 2, "ωB97M-V_charge_on_them_e": -0.2, "ωB97M-V_chemical_potential_less_that_with_no_outer_waters_kJ_per_mol": 15.6}, {"hydrogen_bonds_given_to_the_outer_waters": 1, "hydrogen_bonds_taken_from_them": 2, "ωB97M-V_charge_on_them_e": -0.24, "ωB97M-V_chemical_potential_less_that_with_no_outer_waters_kJ_per_mol": 13.2}]}, {"species": "[Mn(C₂H₈N₂)(H₂O)₄]²⁺", "spin": "sextet", "spins_tried": ["sextet"], "ωB97M-V_⟨S²⟩": 8.752, "coordination_number": 6, "shape": "octahedral", "opposite_each_other": ["H₂O and H₂O", "H₂O and amine N of C₂H₈N₂", "H₂O and amine N of C₂H₈N₂"], "bonds_to_the_centre": [{"donor": "amine N of C₂H₈N₂", "B3LYP-D4_lengths_Å": [2.249, 2.252], "ωB97M-V_bond_orders": [0.19, 0.19]}, {"donor": "H₂O", "B3LYP-D4_lengths_Å": [2.233, 2.236, 2.247, 2.253], "ωB97M-V_bond_orders": [0.14, 0.14, 0.14, 0.14]}], "ωB97M-V_charges_e": {"Mn": 1.44, "C₂H₈N₂": 0.23, "H₂O, on average": 0.08}, "ωB97M-V_spin_on_the_centre": 4.81, "most_positive_proton": {"on": "O", "ωB97M-V_charge_e": 0.433, "B3LYP-D4_bond_length_Å": 0.971}, "ωB97M-V_levels_eV": {"highest filled": -8.89, "lowest empty": 0.456}, "ωB97M-V_dipole_D": 2.41, "ωB97M-V_SMD_solvation_energy_kJ_per_mol": -824.2, "B3LYP-D4_zero_point_energy_kJ_per_mol": 550.0, "symmetry_number": 2, "searched": {"relaxations by the learned potential": 352, "constitutions ranked by DFT": 30, "forms that DFT began to relax": 12}, "other_forms": [{"form": "[Mn(C₂H₈N₂)(H₂O)₃]²⁺", "spin": "sextet", "shape": "trigonal bipyramidal", "donors": {"amine N of C₂H₈N₂": 2, "H₂O": 3}, "free_energy_above_it_with_no_outer_waters_kJ_per_mol": {"ωB97M-V": 15.8, "PBE0-D3(BJ)": 11.5, "r²SCAN-D4": 15.2, "LC-ωPBE-D3(BJ)": 10.2}}], "B3LYP-D4_harmonic_wavenumbers_cm⁻¹": "14 45 48 65 72 83 95 100 103 106 141 145 163 204 226 234 273 287 293 294 316 321 333 335 396 452 469 474 478 485 509 594 866 877 960 1008 1008 1065 1094 1123 1270 1302 1335 1385 1418 1457 1464 1571 1574 1576 1577 1585 1587 3045 3049 3096 3108 3478 3479 3550 3551 3753 3754 3756 3758 3828 3830 3831 3834", "B3LYP-D4_atoms_Å": "Mn 0.000 0.000 0.000; N -1.203 0.284 1.883; C -1.602 1.707 1.951; C -0.439 2.596 1.529; N -0.002 2.243 0.160; H -0.630 0.044 2.696; H -2.027 -0.319 1.932; H -2.449 1.854 1.262; H -1.941 1.992 2.960; H 0.414 2.436 2.208; H -0.733 3.655 1.607; H 0.907 2.666 -0.043; H -0.653 2.636 -0.525; O 1.991 -0.071 1.051; O -0.146 -2.231 0.057; O -1.822 -0.008 -1.316; O 1.188 -0.232 -1.876; H 2.050 0.453 1.866; H 2.330 -0.950 1.288; H -0.378 -2.643 0.905; H 0.613 -2.736 -0.276; H -2.334 -0.833 -1.323; H -2.470 0.693 -1.140; H 0.766 0.031 -2.710; H 2.071 0.172 -1.894", "its_clusters_with_outer_waters": [{"hydrogen_bonds_given_to_the_outer_waters": 10, "hydrogen_bonds_taken_from_them": 4, "ωB97M-V_charge_on_them_e": 0.38, "B3LYP-D4_bonds_to_the_centre_Å": {"amine N of C₂H₈N₂": [2.262, 2.27], "H₂O": [2.224, 2.228, 2.242, 2.279]}, "ωB97M-V_chemical_potential_less_that_with_no_outer_waters_kJ_per_mol": -9.7}], "the_first_cluster's_B3LYP-D4_atoms_Å": "Mn 0.000 0.000 0.000; N -1.721 0.154 1.472; C -1.986 1.582 1.743; C -0.673 2.352 1.842; N 0.115 2.176 0.606; H -1.459 -0.327 2.337; H -2.566 -0.307 1.132; H -2.585 1.981 0.911; H -2.568 1.727 2.668; H -0.078 1.962 2.682; H -0.885 3.414 2.051; H 1.072 2.502 0.746; H -0.286 2.742 -0.148; O 1.513 -0.523 1.571; O -0.506 -2.129 -0.416; O -1.407 0.470 -1.731; O 1.676 0.128 -1.456; H 2.161 0.219 1.705; H 2.040 -1.342 1.413; H -0.329 -2.755 0.329; H -0.064 -2.502 -1.226; H -2.201 -0.104 -1.624; H -1.705 1.418 -1.718; H 1.383 0.140 -2.393; H 2.407 0.786 -1.339; O 0.720 -2.937 -2.694; H 1.643 -2.850 -2.374; H 0.560 -2.106 -3.194; O 2.644 -3.005 1.165; H 3.305 -3.348 1.784; H 1.791 -3.443 1.398; O -2.751 4.113 -4.073; H -2.037 4.596 -4.518; H -2.997 3.413 -4.699; O -0.079 -1.595 3.540; H 0.564 -1.104 2.975; H 0.346 -1.684 4.406; O 0.066 -3.662 1.768; H -0.076 -3.039 2.524; H -0.387 -4.488 1.995; O 5.429 -0.594 -1.330; H 4.705 -1.268 -1.341; H 5.992 -0.837 -0.579; O -3.135 -1.567 -1.106; H -3.457 -2.128 -1.827; H -2.269 -1.955 -0.840; O 3.170 -2.196 -1.418; H 2.635 -1.367 -1.400; H 3.036 -2.579 -0.521; O 3.874 1.582 -0.877; H 4.188 2.363 -1.357; H 4.535 0.859 -1.049; O 3.138 1.608 1.760; H 3.916 1.546 2.334; H 3.494 1.671 0.840; O -1.980 3.091 -1.638; H -2.268 3.468 -2.505; H -2.688 3.311 -1.013; O 0.240 -0.366 -3.719; H -0.495 -0.015 -3.158; H 0.129 0.024 -4.599"}], "notes_on_the_results": {"doubts": ["C₂H₈N₂: In a cluster with outer waters: It has an imaginary wavenumber of 102i cm⁻¹, which was counted as real, so it may not be a minimum.", "[Mn(C₂H₈N₂)(H₂O)₄]²⁺: In a cluster with outer waters: It has an imaginary wavenumber of 112i cm⁻¹, which was counted as real, so it may not be a minimum."]}, "run_times": ["a search by a learned potential (OrbMol-v2, with a cheap continuum), with single points by B3LYP-D4 in C-PCM water in PySCF, 4 runs (3 to 31 atoms): 18 to 360 s each on 8 vCPUs (AMD EPYC, Intel Xeon).", "relaxation of the likeliest forms by B3LYP-D4 in C-PCM water, in PySCF, 2 runs (19 to 22 atoms): 229 to 803 s each on 8 vCPUs (AMD EPYC).", "a search by a learned potential (OrbMol-v2, with a cheap continuum), with single points and forces by B3LYP-D4 in C-PCM water in PySCF, 2 runs (22 to 31 atoms): 303 to 580 s each on 8 vCPUs (AMD EPYC, Intel Xeon).", "relaxation of the likeliest forms by B3LYP-D4 in C-PCM water, in PySCF, 2 runs (3 to 12 atoms): 17 to 76 s each on 4 vCPUs (AMD EPYC).", "vibrations by B3LYP-D4 in C-PCM water, in PySCF, 2 runs (3 to 12 atoms): 5 to 132 s each on 4 vCPUs (AMD EPYC).", "def2-TZVPD single points in PySCF, in four functionals in SMD water, and in ωB97M-V also in C-PCM and a vacuum, 15 runs (3 to 28 atoms): 11 to 1,875 s each on 4 vCPUs (AMD EPYC, Intel Xeon).", "vibrations by B3LYP-D4 in C-PCM water, in PySCF, 5 runs (16 to 25 atoms): 174 to 656 s each on 16 vCPUs (AMD EPYC, Intel Xeon).", "a search of outer waters by a learned potential (OrbMol-v2, with a cheap continuum), 8 runs (48 to 61 atoms): 456 to 1,579 s each on 32 vCPUs (AMD EPYC, Intel Xeon).", "relaxation with outer waters by B3LYP-D4 in C-PCM water, in PySCF, 7 runs (48 to 58 atoms): 734 to 1,452 s each on 16 vCPUs (AMD EPYC, Intel Xeon).", "def2-TZVPD single points in PySCF, in three functionals in SMD water, 5 runs (48 to 55 atoms): 549 to 1,376 s each on 16 vCPUs (AMD EPYC, Intel Xeon).", "def2-TZVPD single points in PySCF, in three functionals in SMD water, 3 runs (58 to 61 atoms): 863 to 980 s each on 32 vCPUs (AMD EPYC, Intel Xeon).", "vibrations with outer waters by B3LYP-D4 in C-PCM water, in PySCF, 13 runs (48 to 61 atoms): 1,394 to 2,699 s each on 32 vCPUs (AMD EPYC, Intel Xeon).", "relaxation of the likeliest forms by B3LYP-D4 in C-PCM water, in PySCF, 2 runs (28 atoms): 718 to 1,035 s each on 16 vCPUs (AMD EPYC).", "relaxation with outer waters by B3LYP-D4 in C-PCM water, in PySCF (61 atoms): 1,113 s on 32 vCPUs (AMD EPYC)."]}